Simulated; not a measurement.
{"formula": "FrNiPS4", "space_group": "I4/mcm", "property": "spin–orbit splittings at the band edges", "method": {"name": "r²SCAN with spin–orbit coupling", "program": "dft", "known_error": "In our tests on 11 semiconductors with no atom heavier than tellurium, r²SCAN's split-off energies were typically 5% under the measured ones (in Carrier and Wei, arXiv:cond-mat/0403409), while its gaps are usually too narrow, and its spin splittings have had only one test against measurement (Sakano et al., arXiv:1205.3005)."}, "notes": ["The bands, and so the gap, were made self-consistent with spin–orbit coupling, with no atom moved.", "The crystal has an inversion, which with time reversal keeps every level twofold, so no band's spins are split.", "Coordinates of k are in the reciprocal axes of the conventional cell.", "The remaining notes are on the crystal's structure and ground state.", "Nearly all the compounds of Fr from which the hull is built are copies of like elements' compounds, so a missing competing phase is likelier than usual.", "The gap in r²SCAN+rVV10 is typically 20 to 30% too narrow, by our tests."], "values": {"r²SCAN_gap_without_the_coupling_eV": 1.27, "r²SCAN_gap_with_the_coupling_eV": 1.25, "valence_top_at": "Γ", "conduction_bottom_at": "zone-boundary point k = (0.5, 0.5, 0)", "valence_spin_splitting_meV": 0, "valence_spin_splitting_coefficient_α_eV_Å": 0, "conduction_spin_splitting_meV": 0, "conduction_spin_splitting_coefficient_α_eV_Å": 0}, "structure": {"cell": {"a": 8.605, "c": 11.795}, "sites": [["Fr", "4a", 0, 0, 0.25], ["Ni", "4d", 0, 0.5, 0], ["P", "4b", 0, 0.5, 0.25], ["S", "16l", 0.1253, 0.6253, 0.1343]], "relaxed_in": "r²SCAN+rVV10", "starting_structure": "a guess, made by putting other elements into another crystal's structure, with its cell estimated from like compounds, by learned potentials and a fit to DFT's volumes"}, "ground_state": {"method": "r²SCAN+rVV10", "program": "dft", "energy_above_hull_meV_per_atom": 55, "magnetic_order": "none"}, "notes_on_the_results": {"notes": ["Without the coupling, neither edge is a threefold level that lies clear of the other bands, so no split-off energy is given."]}, "run_times": {"this_property": ["r²SCAN single point, 2 runs (14 atoms): 18 s (3×3×3 k-mesh) and 40 s (5×5×5 k-mesh) on 4 vCPUs (Intel Xeon).", "r²SCAN single point with band energies (14 atoms, 3×3×3 k-mesh, bands at 37 k-points): 17 s on 16 vCPUs (Intel Xeon).", "r²SCAN single point with band energies (14 atoms, 3×3×3 k-mesh, bands at 22 k-points): 30 s on 4 vCPUs (Intel Xeon).", "r²SCAN+SOC single point with band energies (14 atoms, 3×3×3 k-mesh, with a search for the band edges over many further k-points): 5.7 min on 16 vCPUs (Intel Xeon).", "Together these used 1.7 vCPU-hours."]}}